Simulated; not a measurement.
{"material": "A free film of antipolar orthorhombic (Pbca) HfO2 with (100) faces, 6 layers of cations thick, at its crystal's own lattice, with 2 × (HF taken up) on each face of the cell", "series": ["A free film of antipolar orthorhombic (Pbca) HfO2 with (100) faces, 6 layers of cations thick, at its crystal's own lattice, with both faces ended alike. What changes is the ending.", "A free film of HfO2 with faces that come from the fluorite cube's {100}, 6 layers of cations thick, at its crystal's own lattice, with 2 × (HF taken up) on each face of the cell. What changes is the phase and its face.", "A free film of antipolar orthorhombic (Pbca) HfO2 with (100) faces, 6 layers of cations thick, at its crystal's own lattice, with n × (HF taken up) on each face of the cell. What changes is the number n.", "A free film of a compound in the phase antipolar orthorhombic (Pbca) with (100) faces, 6 layers of cations thick, at its crystal's own lattice, with 2 × (HF taken up) on each face of the cell. What changes is the compound."], "method": "Plane-wave PAW DFT in VASP 6.6.1, with static nuclei and a 600 eV cutoff, on a neutral periodic film of Hf12O24F4H4 with 14 Å of vacuum and a dipole correction. It was cut from the crystal's r²SCAN+rVV10 structure (indexed on a cell of 9.976, 5.215 and 5.042 Å at 90.0°, 90.0° and 90.0°), with a face of 5.042 × 5.215 Å at 90.0°. Energies are on a 2×2 k-mesh that is shifted off Γ. Levels are on a 2×2 one with Γ, which can miss a band's edge, and so are HSE06's energies, as differences from r²SCAN+rVV10's. One-shot HSE06 is HSE06's energy and levels on r²SCAN+rVV10's orbitals, without self-consistency. There is no vibrational energy, substrate or electrode. The learned potential PET-MAD, with an electrostatic term of ours, relaxed 660 arrangements of a face on 2 cuts of the crystal, with the inside held, and then 35 whole films. With its steps, r²SCAN+rVV10 relaxed 3 structures, and this is the lowest that keeps the phase. The others ended +0.08 and +0.25 eV from it. No larger cell was searched, and no other phase unless the film fell into it. Every atom was free, with no symmetry. The other functionals' values are single points on that structure and on its crystal's. By our own marks, a film keeps its phase if at most a twentieth of its middle layers' bonds break, as few are new, and as vectors they lie within 0.35 Å of the crystal's on average. A bond that moves by over 1.2 Å counts as broken.", "known_errors": ["We have no measured energy for this sort of ending.", "The crystals' ionisation energies in HSE06, one-shot or self-consistent, against 9 from photoemission on oxides and GaN: 7% off on average (our mark is 10%), and 3 are too large in size; the changes between them are 71% off (mark 50%), and 24 of 27 go the right way. This missed our marks.", "A search with twice the effort, from another seed, found a lower form, by over 0.02 J/m², in 3 of 34 films with an ending or moved ions that keep their phase. The largest gain was 0.09 J/m², or 8% of their mean surface energy.", "The records give the forms so found, but a film with no such start may have missed as much.", "With hydrogen on the faces, the levels depend on which of several nearly tied arrangements is lowest. In 33 of our first 94 watered films with several forms, those within 0.1 eV of each other differed by over 0.5 eV in the vacuum's step, and by up to 1.9 eV, or 30% of an ionisation energy.", "In PBEsol, Quantum ESPRESSO's energies for each area differ from VASP's by 1.1% on average, in 82 of our bare films.", "On average over the 348 of our bare HfO2 films that had both, one-shot HSE06 differs from self-consistent HSE06 by 0.3% in the energy for each area, +0.05 eV (+0.6%) in the ionisation energy and +0.13 eV (+2.5%) in the gap.", "Another code, our DFT code, with its own PAW files, puts the polar, antipolar and tetragonal crystals' r²SCAN+rVV10 energies over the monoclinic's within 2.1 meV per cation of VASP's, and within 3.5%."], "doubts": ["Some of these results are doubtful; see the notes after them."], "thickness_at_the_crystal's_density_nm": 1.5, "r²SCAN+rVV10_phase": "Of the 44 bonds that its middle has as cut, it has broken 0, and it has made 0 new. As vectors they lie 0.01 Å from the crystal's. The coordination there is 6.9. So it keeps its phase.", "energies": {"about": "The film's energy over that of its crystal and the gases, for the area of its two faces, so it's their mean. The cell takes up 4 HF, as free molecules at 0 K.", "surface_energy_J_per_m2": {"r²SCAN+rVV10": -0.9, "r²SCAN": -1.01, "PBEsol": -0.856, "LDA": -1.097, "one-shot HSE06": -0.876, "HSE06": -0.881}, "the_compound's_usual_phase": "monoclinic (P2₁/c)", "the_film's_energy_over_that_phase's_crystal_and_the_gases_meV_per_cation": {"r²SCAN+rVV10": -222.2, "r²SCAN": -232.2, "PBEsol": -191.9, "LDA": -271.1, "one-shot HSE06": -182.7, "HSE06": -183.1}, "its_own_crystal's_part_of_that_meV_per_cation": {"r²SCAN+rVV10": 24.0, "r²SCAN": 44.1, "PBEsol": 42.3, "LDA": 28.9, "one-shot HSE06": 56.9, "HSE06": 57.8}, "coverage": "7.61 × (HF taken up) per nm²", "energy_of_the_change_from_the_bare_film_eV": {"for": "each (HF taken up)", "r²SCAN+rVV10": -2.684, "r²SCAN": -2.562, "PBEsol": -2.301, "LDA": -2.679, "one-shot HSE06": -2.325, "HSE06": -2.324, "methods_agree_on_the_sign": "yes"}}, "r²SCAN+rVV10_stress": {"about": "The film's stress beyond its crystal's, as the mean of its two faces. It's positive where a face would shrink, and x is along the cell's first axis.", "surface_stress_N_per_m": {"xx": -0.22, "yy": -0.53, "xy": 0.0}}, "levels_eV": {"the_top's_vacuum_over_the_bottom's": {"r²SCAN+rVV10": -0.02, "r²SCAN": -0.02, "PBEsol": -0.02, "LDA": -0.02, "HSE06": -0.02}, "about_the_edges": "Against the vacuum beside each face. The film's own edges are its last filled and first empty levels, wherever in the film they lie. The crystal's edges are those of the bulk, placed by the mean potential at the middle layers' cations, so they leave out surface states and confinement.", "the_film's_own_edges": {"r²SCAN+rVV10": {"top": {"ionisation_energy": 6.81, "electron_affinity": 1.86}, "bottom": {"ionisation_energy": 6.83, "electron_affinity": 1.88}, "gap": 4.95}, "one-shot HSE06": {"top": {"ionisation_energy": 7.58, "electron_affinity": 1.36}, "bottom": {"ionisation_energy": 7.6, "electron_affinity": 1.37}, "gap": 6.23}, "HSE06": {"top": {"ionisation_energy": 7.59, "electron_affinity": 1.46}, "bottom": {"ionisation_energy": 7.61, "electron_affinity": 1.48}, "gap": 6.13}}, "the_crystal's_edges": {"r²SCAN+rVV10": {"top": {"ionisation_energy": 6.9, "electron_affinity": 1.98}, "bottom": {"ionisation_energy": 6.92, "electron_affinity": 1.99}, "gap": 4.92}, "one-shot HSE06": {"top": {"ionisation_energy": 7.66, "electron_affinity": 1.48}, "bottom": {"ionisation_energy": 7.68, "electron_affinity": 1.5}, "gap": 6.18}, "HSE06": {"top": {"ionisation_energy": 7.67, "electron_affinity": 1.58}, "bottom": {"ionisation_energy": 7.68, "electron_affinity": 1.6}, "gap": 6.09}}, "change_in_the_crystal's_ionisation_energy_from_the_bare_film_as_the_faces'_mean": {"r²SCAN+rVV10": -1.07, "one-shot HSE06": -1.07, "HSE06": -1.06, "methods_agree_on_the_sign": "yes"}}, "r²SCAN+rVV10_structure": {"about": "Coordinations are Hoppe's effective ones, with their weighted bond lengths. An anion's charge is Bader's, with its hydrogens'. A face's anions are those down to 1.2 Å under its outer layer of cations.", "space_group_within_0.05_A": "Pca2_1", "its_cut_leaves_two_like_faces": true, "the_crystal": {"coordination": 6.9, "bond_A": 2.132, "bader_charge_e": 2.66, "anions": ["8 O on 3 cations at 2.10 Å, -1.32 e", "8 O on 4 cations at 2.17 Å, -1.34 e"]}, "layers_of_cations_from_the_top": {"coordination": [6.9, 6.9, 6.9, 6.9, 6.9, 6.9], "bond_A": [2.112, 2.132, 2.133, 2.133, 2.132, 2.112], "bader_charge_e": [2.72, 2.66, 2.66, 2.66, 2.66, 2.72]}, "spacings_between_them_A": [2.681, 2.31, 2.689, 2.31, 2.681], "their_changes_from_the_crystal's_percent": [-0.3, 0.4, 0.0, 0.4, -0.3], "each_face's_anions_and_any_foreign_ones_inside": {"top": ["2 F on 2 cations at 2.14 Å, -0.77 e", "2 O on 3 cations at 2.08 Å, -1.30 e", "2 OH on 2 cations at 2.14 Å, -0.64 e"], "bottom": ["2 F on 2 cations at 2.14 Å, -0.77 e", "2 O on 3 cations at 2.08 Å, -1.30 e", "2 OH on 2 cations at 2.14 Å, -0.64 e"]}, "cell_A": [[5.042, 0.0, 0.0], [0.0, 5.215, 0.0], [0.0, 0.0, 30.0]], "fractional_positions": {"H": "0.6496 0.9238 0.7674; 0.1496 0.5762 0.7674; 0.6495 0.4244 0.2326; 0.1495 0.0756 0.2326", "O": "0.0293 0.6937 0.7530; 0.5293 0.8063 0.7530; 0.8842 0.8611 0.6783; 0.3842 0.6390 0.6783; 0.3843 0.1323 0.6544; 0.8842 0.3678 0.6544; 0.0066 0.7606 0.5906; 0.5066 0.7395 0.5906; 0.5017 0.2618 0.5758; 0.0017 0.2382 0.5758; 0.1329 0.6249 0.5133; 0.6329 0.8751 0.5133; 0.6329 0.3751 0.4866; 0.1329 0.1249 0.4866; 0.0016 0.7383 0.4241; 0.5016 0.7618 0.4241; 0.5065 0.2394 0.4093; 0.0065 0.2606 0.4093; 0.8842 0.8677 0.3455; 0.3842 0.6324 0.3455; 0.3841 0.1391 0.3216; 0.8841 0.3609 0.3216; 0.5293 0.3067 0.2469; 0.0292 0.1934 0.2469", "F": "0.4512 0.2836 0.7393; 0.9512 0.2165 0.7393; 0.9507 0.7162 0.2605; 0.4507 0.7839 0.2605", "Hf": "0.2373 0.9654 0.7111; 0.7373 0.5346 0.7111; 0.7495 0.0336 0.6218; 0.2495 0.4664 0.6218; 0.7594 0.5350 0.5448; 0.2593 0.9651 0.5448; 0.7593 0.0350 0.4551; 0.2593 0.4651 0.4551; 0.7494 0.5336 0.3781; 0.2493 0.9664 0.3781; 0.2370 0.4655 0.2888; 0.7370 0.0345 0.2888"}}, "notes_on_the_results": {"doubts": ["It lies on another cut of the crystal than the one that breaks the fewest bonds, on which it ended higher or left its phase. Like films may lie on either cut, and a difference between them can be mainly due to that.", "The bare film that its change counts from lies on another cut of the crystal, so that change includes rearranging the film from one cut to the other.", "The bare film that its change counts from is only metastable, 0.37 J/m² over one that has left the phase, in r²SCAN+rVV10."]}, "run_times": ["a crystal's r²SCAN+rVV10 relaxation in VASP, with steps from PET-MAD, 2 runs (12 to 24 atoms): 473 to 482 s each on 16 vCPUs (AMD EPYC).", "a search of the faces with the learned potential PET-MAD, 7 runs (36 to 44 atoms): 131 to 278 s each on 16 vCPUs (AMD EPYC, Intel Xeon).", "a film's r²SCAN+rVV10 relaxation in VASP, with steps from PET-MAD, 10 runs (36 to 44 atoms): 238 to 1,116 s each on 16 vCPUs (AMD EPYC, Intel Xeon).", "relaxations with the learned potential PET-MAD, 9 runs (36 to 44 atoms): 16 to 121 s each on 8 vCPUs (AMD EPYC, Intel Xeon).", "a film's single points in VASP, in r²SCAN+rVV10, r²SCAN, PBEsol and the LDA, with Bader's charges by critic2, 2 runs (36 to 44 atoms): 494 to 567 s each on 16 vCPUs (AMD EPYC, Intel Xeon).", "a film's one-shot HSE06 single point in VASP, after one in r²SCAN+rVV10, 2 runs (36 to 44 atoms): 306 to 346 s each on 16 vCPUs (AMD EPYC, Intel Xeon).", "a film's HSE06 single point in VASP, after one in r²SCAN+rVV10, 2 runs (36 to 44 atoms): 1,150 to 2,797 s each on 32 vCPUs (Intel Xeon).", "a crystal's single points in VASP, in r²SCAN+rVV10, r²SCAN, PBEsol and the LDA, with Bader's charges by critic2 (24 atoms): 301 s on 8 vCPUs (AMD EPYC).", "a crystal's one-shot HSE06 single point in VASP, after one in r²SCAN+rVV10, 2 runs (24 atoms): 127 to 238 s each on 16 vCPUs (AMD EPYC, Intel Xeon).", "a crystal's HSE06 single point in VASP, after one in r²SCAN+rVV10, 3 runs (12 to 24 atoms): 583 to 3,796 s each on 32 vCPUs (AMD EPYC).", "a crystal's single points in VASP, in r²SCAN+rVV10, r²SCAN, PBEsol and the LDA, with Bader's charges by critic2, 2 runs (12 to 24 atoms): 176 to 325 s each on 16 vCPUs (AMD EPYC).", "a crystal's one-shot HSE06 single point in VASP, after one in r²SCAN+rVV10 (12 atoms): 135 s on 8 vCPUs (AMD EPYC).", "a molecule's r²SCAN+rVV10 relaxation in VASP, and its single points in the other functionals (2 atoms): 496 s on 16 vCPUs (AMD EPYC)."]}